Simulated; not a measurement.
{"formula": "Na2CaP4O12", "space_group": "P4/nbm", "property": "refractive index and optical absorption", "method": {"name": "r²SCAN by independent particles, moved to HSE06's gap, without excitons, local fields, phonons or spin–orbit coupling", "program": "dft", "known_error": "In our tests on 54 crystals with direct gaps over 1.2 eV, it missed the refractive index measured below the gap by 3% on average, while Abbe numbers were about a quarter too high, and absorption near the edge was often only half the measured."}, "notes": ["The onsets share the error of HSE06's gap. In our tests on 19 crystals other than halides to which it gave over 6 eV, HSE06 missed the measured gap, mostly an edge of absorption, by 0.65 eV on average, and was usually too narrow.", "The remaining notes are on the crystal's structure and ground state.", "The gap in r²SCAN is typically 20 to 30% too narrow, by our tests."], "structure": {"origin_choice": 2, "cell": {"a": 9.645, "c": 4.95}, "sites": [["Na", "4e", 0, 0, 0], ["Ca", "2a", 0.25, 0.25, 0], ["P", "8l", 0.5319, 0.25, 0.5], ["O", "8m", 0.1369, 0.8631, 0.3712], ["O", "16n", 0.0436, 0.1889, 0.2672]], "relaxed_in": "r²SCAN", "starting_structure": "a measured one from the Crystallography Open Database"}, "values": {"refractive_index_at_long_wavelengths": 1.58, "electronic_permittivity": 2.51, "refractive_index_at_589_nm": 1.59, "refractive_index_at_589_nm_by_polarisation": {"across c": 1.59, "along c": 1.6}, "birefringence_at_long_wavelengths": 0.014, "birefringence_at_589_nm": 0.014, "abbe_number": 82, "onset_of_direct_absorption_at_1_per_μm_eV": 8.0, "onset_above_band_gap_eV": 0.49, "onset_of_direct_absorption_at_10_per_μm_eV": 9.16, "direct_absorption_at_589_nm_per_μm": 0, "efficiency_of_an_ideal_solar_cell_0.5_μm_thick_by_direct_absorption_percent": 0.0}, "ground_state": {"method": "r²SCAN", "program": "dft", "energy_above_hull_meV_per_atom": 0, "magnetic_order": "none"}, "notes_on_the_results": {"notes": ["Every transition is moved up by 1.16 eV, which makes the least direct gap 7.51 eV, as in HSE06. That is also its band gap.", "The transition across r²SCAN's least direct gap, at Γ, is forbidden or nearly so: its Kane energy 2|p|²/m is under 0.01 eV. The first transition at that point whose mean Kane energy is 1 eV or more lies 0.41 eV higher.", "Direct absorption that is under 1 per μm, but can still matter in a thick piece, begins at the least direct gap of 7.51 eV.", "The polarisations' onsets lie close together: their spread, from where one reaches 1 per μm to where all do, is 0.06 eV.", "Up to 15 eV, the mean ε₂, smoothed, has peaks of 3.9 at 11.3 eV and 2.8 at 14.2 eV."]}, "run_times": {"this_property": ["HSE06 single point with band energies (38 atoms, 12 k-points, bands at 3 k-points): 48 s on 16 vCPUs (AMD EPYC).", "r²SCAN single point with independent-particle optics, 2 runs (38 atoms, 32 k-points): 33 s (1 k-point for the optics, 83 empty bands) and 13 min (121 empty bands) on 4 vCPUs (AMD EPYC).", "Together these used 68 vCPU-minutes."]}}